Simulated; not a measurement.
{"formula": "Li4GaRhO6", "space_group": "C2", "property": "plasma frequency and Fermi velocity", "method": {"name": "r²SCAN", "program": "The DFT code and BoltzTraP2 26.3.1", "known_error": "In our tests on 28 metals, its plasma frequencies missed the measured ones by 13% in the median and were mostly too high, most of all in the magnets Fe and FeSn, at 1.7 and 2.6 times the measured."}, "notes": ["BoltzTraP2 interpolated the bands from 4578 irreducible k-points. The sums over the Fermi surface are at 300 K, without spin–orbit coupling. The plasma frequency is Drude's, unscreened. All electrons are taken to have one mean free path λ, which isn't calculated. Correlations that make electrons heavier are left out.", "These are the figures of the magnetic order that is given, and can change much with that order.", "The remaining notes are on the crystal's structure and ground state.", "Without a U, r²SCAN can turn an insulating oxide or halide with moments into a metal.", "r²SCAN can give a metal moments that are too large, or that the real one lacks, and can choose the wrong order."], "caution": "Some of these results are doubtful; see the notes after them.", "structure": {"cell": {"a": 5.064, "b": 8.75, "c": 5.052, "beta": 109.75}, "sites": [["Li", "2a", 0, 0, 0], ["Li", "2a", 0, 0.3202, 0], ["Li", "2a", 0, 0.6677, 0], ["Li", "2b", 0, 0.1621, 0.5], ["Ga", "2b", 0, 0.495, 0.5], ["Rh", "2b", 0, 0.8292, 0.5], ["O", "4c", 0.2254, 0.6628, 0.7327], ["O", "4c", 0.245, 0.8367, 0.2702], ["O", "4c", 0.2494, 0.4841, 0.2692]], "relaxed_in": "r²SCAN", "starting_structure": "a calculated one from the Open Quantum Materials Database"}, "values": {"plasma_frequency_eV": 0.97, "rms_fermi_velocity_1e5_m_per_s": 1.28, "resistivity_times_mean_free_path_1e-16_ohm_m2": 75.4, "lowest_plasma_frequency_eV": 0.6, "highest_plasma_frequency_eV": 1.14, "resistivity_times_mean_free_path_along_best_axis_1e-16_ohm_m2": 56.7, "resistivity_times_mean_free_path_along_worst_axis_1e-16_ohm_m2": 162, "spin_polarisation_of_current_percent": -100}, "ground_state": {"method": "r²SCAN", "program": "dft", "energy_above_hull_meV_per_atom": 23, "magnetic_order": "ferromagnetic", "kind_of_order_is_decided_in_this_method": false}, "notes_on_the_results": {"notes": ["The plasma frequency is 1.14 eV at 2° from a, 1.08 along b and 0.60 at 2° from the normal to the ab plane, with a root mean square of 0.97.", "The resistivity times λ is 56.7 × 10⁻¹⁶ Ω m² along a, 62.4 along b and 162 normal to the ab plane, with a harmonic mean of 75.4.", "The mean plasma frequency is 0.00 eV for the majority spin and 0.97 eV for the minority spin, which add in squares. In these sums the two spins have 0.00 and 0.19 states per eV and atom. With one relaxation time, the current's spin polarisation is 100%, in favour of the minority spin.", "In this method it has few carriers, whose number rests on a slight overlap of the bands, so these figures are only rough.", "The remaining notes are on the crystal's structure and ground state.", "The magnetic order is undecided, since the lowest states are too close to rank with confidence.", "The ground state leaves out spin–orbit coupling, which is strong on Rh, and can change or remove the moments, and with them the order and any gap."]}, "run_times": {"this_property": ["r²SCAN single point with band energies, 12 runs (12 atoms, 10×10×10 k-mesh, spin-polarised): from 23 s (bands at 595 k-points) to 87 s (bands at 916 k-points) on 16 vCPUs, summing to 12 min.", "BoltzTraP2, band interpolation and Boltzmann transport, 3 runs (12 atoms, 4 bands): from 5 s (205 irreducible k-points) to 13 s (1,550 irreducible k-points) on 4 vCPUs (AMD EPYC), summing to 24 s.", "BoltzTraP2, band interpolation and Boltzmann transport (12 atoms, 4 bands, 4,578 irreducible k-points): 42 s on 32 vCPUs (AMD EPYC).", "Together these used 3.6 vCPU-hours."]}}